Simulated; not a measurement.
{"formula": "Ba2Sr2P2O", "space_group": "I4/mmm", "property": "large polarons", "method": {"name": "r²SCAN+rVV10, by Fröhlich's model and Feynman's solution of it, from the band masses, the Born charges and the vibrations at Γ, with the response to a field in r²SCAN", "program": "dft", "known_error": "In our tests on six simple semiconductors and halides, the electrons' coupling lay within 20% of the value that follows from measurements in five (listed by Devreese, arXiv:cond-mat/0004497) and was half of it in CuCl (whose measured phonon we took from memory), and holes, edges of d or f bands and compounds of Pb, Bi or Po weren't tested."}, "notes": ["Masses are in electron masses, at the polar phonons' energy from each band edge, and α is the Fröhlich coupling. The model leaves out short-range forces, which can trap a carrier whatever its α.", "Here k is in the reciprocal vectors of the cell that is given."], "caution": "Some of these results are doubtful; see the notes after them.", "structure": {"cell": {"a": 4.855, "c": 16.71}, "sites": [["Ba", "4e", 0, 0, 0.1734], ["Sr", "4c", 0, 0.5, 0], ["P", "4e", 0, 0, 0.3697], ["O", "2a", 0, 0, 0]], "relaxed_in": "r²SCAN+rVV10", "starting_structure": "a calculated one, made by putting other elements into a structure from the Materials Project or the Crystallography Open Database and relaxing it with the learned potential PET-OMat"}, "values": {"electron_frohlich_coupling": 1.34, "electron_polaron_binding_meV": 41, "electron_polaron_mass_m_e": 0.35, "hole_frohlich_coupling": 1.65, "hole_polaron_binding_meV": 51, "hole_polaron_mass_m_e": 0.58, "mean_longitudinal_polar_phonon_meV": 30}, "ground_state": {"method": "r²SCAN+rVV10", "program": "dft", "energy_above_hull_meV_per_atom": 0, "magnetic_order": "none"}, "notes_on_the_results": {"notes": ["ε∞ is 6.88 and ε₀ is 30.3, and 1/ε∞ − 1/ε₀, as a mean over directions, is 0.113. The longitudinal polar modes that screen most lie between 20 and 48 meV.", "Electrons, at the zone-boundary point k = (0, 0, 1): the conductivity mass is 0.27, and α uses ⟨√m⟩² = 0.30. Summed over the polar modes, α is 1.34, and with a mean phonon of 30 meV the length √(ħ/2mω) is 20.5 Å. The polaron is bound by 41.3 meV, and its mass is 0.35. With the band's anisotropy, the coupling is taken to add to the polaron's mass as α = 1.51 would in a round band. By direction and band, the masses run from about 0.19 to 0.91 or more, so one mass stands for them only roughly.", "Holes, at the zone-boundary point k = (0, 0, 1): the conductivity mass is 0.40, and α uses ⟨√m⟩² = 0.45, over 2 bands. Summed over the polar modes, α is 1.65, and with a mean phonon of 30 meV the length √(ħ/2mω) is 16.6 Å. The polaron is bound by 51.3 meV, and its mass is 0.58. With the band's anisotropy, the coupling is taken to add to the polaron's mass as α = 1.95 would in a round band. The bands' mixing, which is left out, would make the polaron heavier. By direction and band, the masses run from about 0.16 to 1.8 or more, so one mass stands for them only roughly.", "With so narrow a calculated gap, ε∞ and a light band's mass can be far off, and the polarons' values with them.", "The remaining notes are on the crystal's structure and ground state.", "At its size, the gap in r²SCAN+rVV10 is typically 20 to 40% too narrow, by our tests, and can be under half the real one."]}, "run_times": {"this_property": ["r²SCAN+rVV10 finite-difference Γ-point phonons with their ground state (7 atoms, 147 k-points): 38 s on 16 vCPUs (Intel Xeon).", "r²SCAN DFPT permittivity and Born charges with their ground state (7 atoms, 147 k-points, 588-point k-mesh for the density and further k-points of its own for the field's response): 28 s on 16 vCPUs (AMD EPYC).", "r²SCAN+rVV10 single point with band energies (7 atoms, 147 k-points, bands at 49 k-points): 12 s on 4 vCPUs (AMD EPYC).", "Together these used 18 vCPU-minutes."]}}